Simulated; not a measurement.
{"formula": "AgBi4F13", "space_group": "I-4", "property": "point defect", "of": {"defect": "interstitial H"}, "method": {"name": "HSE06 supercell at one k-point, with the atoms held where r²SCAN left them after a search in PBEsol, and corrected for its size", "program": "VASP 6.6.1, with our DFT code for the band gap and the permittivities, and pydefect 0.10.1 for the correction", "known_error": "Hydrogen's levels were 0.09 eV from measured ones on average in eight semiconductors, though in wide gaps it came out deep where a shallow state is also seen."}, "notes": ["Charges from +1 to −1 were calculated, in a supercell of 72 atoms whose images lie 10.9 Å apart. There, at one mean-value k-point, away from Γ, VASP relaxed twelve defect structures with PBEsol, and then, with r²SCAN, the best at each charge that the defect held. A relaxation stops, often at its first step in the second functional, once it is predicted to gain under 4 meV more in the first or 8 meV in the second, and that gain is counted. One that runs out of steps may have up to 50 meV left. The size correction (after Kumagai and Oba) uses a static permittivity of 20 to 36 by axis.", "Only its likeliest places were calculated, so a lower one may have been missed. Only the nearest neighbours are listed, so longer bonds may be left out.", "In such a compound of Bi, HSE06's gap may be too wide as well as too narrow, and the levels' depths err with it.", "The remaining notes are on the crystal's structure and ground state.", "r²SCAN puts Cu's and Ag's filled d levels too high, so such a compound's gap is typically 1 to 2 eV too narrow, and can close.", "With spin–orbit coupling a gap in r²SCAN is usually too narrow, so it needn't be nearer the real one than the gap without."], "structure": {"cell": {"a": 9.093, "c": 6.043}, "sites": [["Ag", "2a", 0, 0, 0], ["Bi", "8g", 0.0618, 0.2976, 0.5095], ["F", "2c", 0, 0.5, 0.25], ["F", "8g", 0.0665, 0.3588, 0.8935], ["F", "8g", 0.0834, 0.8588, 0.6871], ["F", "8g", 0.1204, 0.7704, 0.2765]], "relaxed_in": "r²SCAN", "starting_structure": "a guess, made by putting other elements into another crystal's structure, and relaxing or resizing it with learned potentials"}, "values": {"host_band_gap_eV": 5.66, "stable_charges": [1, -1], "transition_levels": [{"charges": "+1/-1", "above_valence_band_eV": 3.64, "below_conduction_band_eV": 2.02}]}, "ground_state": {"method": "r²SCAN", "program": "our DFT code", "energy_above_hull_meV_per_atom": 0, "magnetic_order": "none"}, "notes_on_the_results": {"notes": ["VASP then ran HSE06 on three of the defect's structures and on the perfect cell, with the atoms held. Those are the states that were stable in r²SCAN or might become so, and the hybrid hasn't tested any other charge. The valence-band top is the perfect cell's highest level, moved by r²SCAN's step from its k-point to the true top, and the gap of 5.7 eV is HSE06's by our DFT code. These values leave out spin–orbit coupling, which narrows the ground state's gap by 0.84 eV.", "As the Fermi level rises through the gap, the defect's charge goes from +1 to −1. (+1/−1) lies 3.64 eV above the valence-band top and 2.02 eV below the conduction-band bottom. It takes more than one electron at once (negative U), and there the charge 0 lies 1.15 eV higher.", "Counting from the valence-band top, the study from r²SCAN's energies, in the same gap, has (+1/−1) at 3.49 eV.", "At a charge of +1, it has 2 F at 1.10 to 1.17 Å. At a charge of −1, it has 1 Ag at 1.88 Å, 1 Bi at 1.91 Å and 1 F at 2.27 Å."]}, "run_times": {"this_property": ["Our DFT code, r²SCAN single point (18 atoms, 45 k-points): 11 s on 4 vCPUs (AMD EPYC).", "Our DFT code, HSE06 single point with band energies (18 atoms, 3×3×3 k-mesh, bands at 3 k-points): 54 s on 16 vCPUs (AMD EPYC).", "Our DFT code, r²SCAN single point with band energies (18 atoms, 5×5×5 k-mesh, bands at 4 k-points): 29 s on 4 vCPUs (Intel Xeon).", "Our DFT code, r²SCAN DFPT Γ-point phonons, permittivity and Born charges with their ground state (18 atoms, 45 k-points, further k-points of its own for the field's response): 49 s on 16 vCPUs (AMD EPYC).", "pydefect, finite-size charge corrections, 14 runs: 2 s each on 4 vCPUs, summing to 28 s.", "Its runs, timed or not, include those on the perfect crystal, and the semilocal search for the defect's structures."]}}